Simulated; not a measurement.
{"fragment": "Hf(HN(CH3)2)(N(CH3)2)(NH)", "formula": "HfC4H14N3", "face": "HfN(100)", "about": "Part of a network of reactions for the thermal atomic layer deposition of HfN on itself. The slab was cut from the crystal at rev-vdW-DF2's lattice (a = 4.529 Å), and is 6.9 Å thick, with its lowest 50% of atoms held and Hf and N outermost. In rev-vdW-DF2 it had the lowest surface energy of 6 endings with the film's own formula, of 6 low-index faces that aren't polar, each in its smallest cell. In rev-vdW-DF2's tests of this slab with Cl, CO and an adatom, a finer k-mesh than the energies' moved an energy of adsorption by up to 0.02 eV (1.1%), a wider cell (where the site was the same) by 0.01 eV (0.6%), and more held layers by 0.07 eV (3.0%), where the percentages are of those energies' mean size. Its low work function can bring the program's warning of density in the vacuum, but 7.5 Å more vacuum moved the energies of NH₃, NH₂ and Br by at most 0.001 eV (0.1% of their binding). Vibrations are taken on a rigid slab, so by the reduced mass the stretch of a bond to one of its N, other than H's, can be a quarter or more too low.", "method": "Plane-wave PAW DFT. rev-vdW-DF2 made the structures and vibrations, from starts that learned potentials proposed, and r²SCAN+rVV10, optB88-vdW and RPBE are single points on those structures. optB88-vdW is close kin to rev-vdW-DF2, so their agreement shows little, and RPBE has no dispersion, so it binds large fragments too weakly. A star marks what is adsorbed. Each fragment is alone in its cell on a clean face, where a film that grows is crowded and rough. Energies are electronic, with no zero-point energy unless they say so. The slab is Hf40N40, with its lowest 40 atoms held, in a cell of 1.03 nm² by 27.5 Å, with a dipole correction. Its k-mesh is 2×2 shifted for structures and 3×3 for energies, which are extrapolated from a Gaussian smearing of 0.2 eV. Each energy had a search for lower electronic states. rev-vdW-DF2's also tested for a magnet, and the other methods have spin only where it found one. Free molecules and solids were relaxed in rev-vdW-DF2 too, in cells and meshes of their own, and each method has one cutoff for them and the slab. Atoms count as bonded within 1.22 times the sum of their covalent radii plus 0.1 Å, and hollows of different stacking aren't told apart. Wavenumbers are with the slab held still, so by the reduced mass the stretch of a bond to one of its atoms is too low, by up to about half where that atom is much the lighter.", "search": "The learned potential PET-MAD relaxed 112 starts, which were made by docking it at random sites. It then tried 96 changes to the lowest. Another learned potential relaxed 144 more starts. DFT relaxed 4 of the proposed structures.", "known_errors": ["Against 9 binding energies of H, O and small molecules on Ru, Rh and Ir, derived from measurements, the mean absolute error was 0.33 eV (29% of the mean size) in rev-vdW-DF2, 0.49 (43%) in r²SCAN+rVV10, 0.33 (29%) in optB88-vdW and 0.29 (25%) in RPBE. In rev-vdW-DF2, all of them were too strong. RPBE's error is mostly that of NH₃ and two alkanes, which it binds too weakly or not at all. In rev-vdW-DF2, 7 differences between them of over 0.2 eV (0.61 on average) were 25% off, and 100% had the right sign. So rev-vdW-DF2 missed our pass mark (0.2 eV and 25%, with differences under 50% off and 85% right in sign). Trends between faces are barely tested. No measured case had a halogen, a precursor or a large ligand, or was on Mo or a compound.", "In all 26 whole reactions that were checked against tabulated enthalpies (of metal halides, carbonyls and RuO₄), all four methods put the way from the gaseous precursor to the film too far uphill, by a mean 1.6 to 1.9 eV a molecule (47% to 57% of the mean size). Their spread doesn't show this error, and how it's shared among the steps is unknown.", "A random 75 early fragments were searched again, about three times as hard and from another seed. In rev-vdW-DF2 that found a state over 0.1 eV lower (3% of a mean formation energy) in 6 of them, by at most 0.8 eV. The larger ones among them had had about 50 to 65 starts on PET-MAD, where later ones have 112."], "first_starts_that_became_something_else_on_PET-MAD": {"Hf(N(CH3)2)(NH)* + HN(CH3)2*": 1}, "formation_energy_eV": {"reaction": "Hf(solid) + 4 CH4(g) + 3 NH3(g) → Hf(HN(CH3)2)(N(CH3)2)(NH)* + 5.5 H2(g)", "rev-vdW-DF2": 0.32, "r²SCAN+rVV10": 0.24, "optB88-vdW": -0.14, "RPBE": 2.86, "range": "3.00 eV, 337% of their mean size (0.46 eV without RPBE)", "signs": "differ"}, "in_rev-vdW-DF2": {"bonded": "Hf to 4 Hf and 1 N; N to 1 Hf (×2)", "bonds_to_the_slab_Å": {"Hf1–N(s)": [2.12], "Hf1–Hf(s)": [3.08, 3.15, 3.18, 3.19], "N16–Hf(s)": [2.34], "N21–Hf(s)": [2.14]}, "own_bonds_Å": {"Hf1–N6": 2.42, "C2–N6": 1.48, "N6–C8": 1.48, "Hf1–N16": 2.31, "C12–N16": 1.46, "N16–C17": 1.46, "Hf1–N21": 2.01}, "bader_charge_e": -0.52, "bader_charges_e": {"Hf1": 1.4, "C2": 0.3, "N6": -1.02, "C8": 0.3, "C12": 0.3, "N16": -1.21, "C17": 0.3, "N21": -1.47}, "work_function_eV": {"clean": 2.87, "with_it": 2.09}, "d_band_centre_of_the_bonded_atoms_when_clean_eV": 1.44, "largest_move_of_a_slab_atom_Å": 0.25, "wavenumbers_cm-1": "34 55 69 73 86 96 120 134 136 152 160 181 208 219 225 240 279 287 350 380 406 440 443 470 585 616 871 899 946 999 1028 1053 1061 1102 1108 1110 1185 1192 1229 1362 1387 1387 1401 1404 1414 1417 1431 1438 1444 1448 1450 1452 2760 2769 2807 2811 2902 2903 2972 2978 2996 2998 3032 3034 3349 3403", "poses_and_their_eV_above_it_on_the_structures_mesh": [["Hf to 4 Hf and 1 N; N to 1 Hf (×2)", 0.0], ["Hf to 4 Hf and 1 N; N to 1 Hf (×2)", 0.03]], "structure_Å": "Hf1 0.00 0.00 2.11; C2 1.30 -0.10 5.09; H3 1.81 0.83 4.78; H4 1.29 -0.16 6.20; H5 1.86 -0.95 4.68; N6 -0.06 -0.09 4.53; H7 -0.51 -0.98 4.77; C8 -0.88 1.01 5.08; H9 -0.44 1.97 4.77; H10 -1.90 0.95 4.67; H11 -0.93 0.97 6.18; C12 -0.23 -3.15 2.90; H13 -0.23 -3.11 4.02; H14 -0.66 -4.16 2.65; H15 0.81 -3.11 2.55; N16 -1.02 -2.07 2.32; C17 -2.35 -2.09 2.91; H18 -2.91 -3.02 2.66; H19 -2.31 -2.06 4.03; H20 -2.94 -1.22 2.57; N21 0.91 1.79 2.21; H22 1.30 2.53 2.81; Hf(s) 1.05 2.08 0.10; Hf(s) 2.10 -1.05 -0.05; Hf(s) -2.09 1.05 -0.05; Hf(s) -1.03 -2.08 -0.02; N(s) 0.01 0.01 -0.01"}, "run_times": ["a search for a fragment's poses with the learned potential PET-MAD (102 atoms): 776 s on 16 vCPUs (Intel Xeon).", "relaxations with a learned potential, and not DFT (102 atoms): 22 s on one shared H100.", "rev-vdW-DF2 relaxation of a slab, 5 runs (80 to 102 atoms): 41 to 1,464 s each on 16 vCPUs (AMD EPYC, Intel Xeon).", "rev-vdW-DF2 single point on a slab, with a search for lower electronic states, 3 runs (80 to 102 atoms): 36 to 578 s each on 16 vCPUs (AMD EPYC).", "r²SCAN+rVV10 single point on a slab, with a search for lower electronic states, 2 runs (80 to 102 atoms): 328 to 546 s each on 16 vCPUs (Intel Xeon).", "optB88-vdW single point on a slab, with a search for lower electronic states, 2 runs (80 to 102 atoms): 99 to 164 s each on 16 vCPUs (Intel Xeon).", "RPBE single point on a slab, with a search for lower electronic states, 2 runs (80 to 102 atoms): 91 to 116 s each on 16 vCPUs (Intel Xeon).", "rev-vdW-DF2 force constants of an adsorbate by finite differences in the DFT code, 4 runs (102 atoms): 1,037 to 2,165 s each on 16 vCPUs (Intel Xeon)."]}